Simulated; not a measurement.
{"formula": "Hf3ZrSb2P2", "space_group": "P3m1", "property": "plasma frequency and Fermi velocity", "method": {"name": "r²SCAN", "program": "The DFT code and BoltzTraP2 26.3.1", "known_error": "In our tests on 28 metals, its plasma frequencies missed the measured ones by 13% in the median and were mostly too high, most of all in the magnets Fe and FeSn, at 1.7 and 2.6 times the measured."}, "notes": ["BoltzTraP2 interpolated the bands from 2888 irreducible k-points. The sums over the Fermi surface are at 300 K, without spin–orbit coupling. The plasma frequency is Drude's, unscreened. All electrons are taken to have one mean free path λ, which isn't calculated. Correlations that make electrons heavier are left out."], "structure": {"cell": {"a": 3.815, "c": 13.157}, "sites": [["Hf", "1a", 0, 0, 0], ["Hf", "1a", 0, 0, 0.2933], ["Hf", "1b", "1/3", "2/3", 0.4973], ["Zr", "1b", "1/3", "2/3", 0.7936], ["Sb", "1a", 0, 0, 0.6438], ["Sb", "1b", "1/3", "2/3", 0.1468], ["P", "1c", "2/3", "1/3", 0.3953], ["P", "1c", "2/3", "1/3", 0.8991]], "relaxed_in": "r²SCAN", "starting_structure": "a calculated one from the Open Quantum Materials Database"}, "values": {"plasma_frequency_eV": 2.53, "rms_fermi_velocity_1e5_m_per_s": 4.69, "resistivity_times_mean_free_path_1e-16_ohm_m2": 40.0, "lowest_plasma_frequency_eV": 2.24, "highest_plasma_frequency_eV": 2.66, "resistivity_times_mean_free_path_along_best_axis_1e-16_ohm_m2": 35.8, "resistivity_times_mean_free_path_along_worst_axis_1e-16_ohm_m2": 52.2}, "ground_state": {"method": "r²SCAN", "program": "dft", "energy_above_hull_meV_per_atom": 0, "magnetic_order": "none"}, "notes_on_the_results": {"notes": ["The plasma frequency is 2.66 eV in the ab plane and 2.24 along c, with a root mean square of 2.53. On their own k-mesh, these sums have 0.23 states per eV and atom at the Fermi level.", "The resistivity times λ is 35.8 × 10⁻¹⁶ Ω m² in the ab plane and 52.2 along c, with a harmonic mean of 40.0."]}, "run_times": {"this_property": ["r²SCAN single point with band energies (8 atoms, 300 k-points, bands at 69 k-points): 25 s on 4 vCPUs (AMD EPYC).", "r²SCAN single point with band energies, 9 runs (8 atoms, 300 k-points): from 13 s (bands at 147 k-points) to 45 s (bands at 1,444 k-points) on 16 vCPUs (AMD EPYC), summing to 4.3 min.", "BoltzTraP2, band interpolation and Boltzmann transport, 5 runs (8 atoms, 7 bands): from 3 s (388 irreducible k-points) to 55 s (2,888 irreducible k-points) on 4 vCPUs (AMD EPYC), summing to 77 s.", "Together these used 76 vCPU-minutes."]}}